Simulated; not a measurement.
{"formula": "SrScAu", "space_group": "P4/nmm", "property": "Mössbauer parameters", "of": {"nucleus": "197Au"}, "method": {"name": "r²SCAN", "program": "dft", "known_error": "Those of linear gold(I) were 11 to 38% too small, and those of square-planar gold(III) up to 1.9 mm/s off, most of all where the measured one is near zero. These runs use the DFT code's usual PAW data, as the ground state did."}, "notes": ["The hyperfine field rests on the calculated magnetic order, leaves out its orbital and dipolar parts, which can be as large, and isn't given as a value. It has hardly been tested at this nucleus, and may be several times off.", "Spin–orbit coupling is left out, which can move the gradients at and beside Au. In our tests it moved some heavy elements' by next to nothing, and Bi's in Bi₂Se₃ by over half.", "The gradients are those of the magnetic state, whose order, uneven filling of the orbitals or slight distortion can give a site a gradient or an asymmetry that the structure's symmetry forbids.", "The line was fitted to shifts from −1.47 to +2.45 mm/s, so one outside that range may be further off."], "caution": "The crystal's structure or ground state is in some doubt; see the notes after the results.", "structure": {"origin_choice": 2, "cell": {"a": 4.734, "c": 7.656}, "sites": [["Sr", "2c", 0.25, 0.25, 0.3637], ["Sc", "2a", 0.75, 0.25, 0], ["Au", "2c", 0.25, 0.25, 0.8053]], "relaxed_in": "r²SCAN", "starting_structure": "a calculated one from the Alexandria database"}, "values": {"sites": {"Au": {"isomer_shift_mm_per_s": null, "quadrupole_splitting_mm_per_s": -1.37, "Vzz_1e21_V_per_m2": -12.9, "asymmetry": 0, "Vzz_axis": "along c", "contact_hyperfine_field_T": null}}}, "ground_state": {"method": "r²SCAN", "program": "dft", "energy_above_hull_meV_per_atom": 67, "magnetic_order": "ferromagnetic", "kind_of_order_is_decided_in_this_method": false}, "notes_on_the_results": {"notes": ["The parameters are for atoms at rest. Velocities are for the γ ray of 77.3 keV. The splitting has the sign of eQVzz, for the ground level's tabulated quadrupole moment Q of +547 mb (Stone, IAEA, INDC(NDS)-0833, 2021).", "At Au the isomer shift comes out as +6.84 mm/s.", "At Au the calculation gives a contact hyperfine field of −33.6 T, counted as positive along the crystal's net spin moment.", "By Löwdin's projections in the DFT code, Au's d orbitals hold 9.57 electrons, and dxy + dx²−y² − (dxz + dyz)/2 − dz² is −0.02, with z along the axis of Vzz. These counts move charge from anions to cations, so they compare only between sites with like neighbours, and to about 0.03 electron. A positive imbalance makes Vzz more positive, but uneven p orbitals, which aren't counted, often outweigh it.", "The isomer shift is against a source in Pt, from the density at the nucleus by a straight line that is fitted to the measured shifts of 12 sites. It misses those by nearly a fifth of their range, so the shift isn't given as a value.", "The remaining notes are on the crystal's structure and ground state.", "The magnetic order is undecided, since the lowest states are too close to rank with confidence. DFT often gives a metal weak moments that the real one lacks, so this one's may not be real.", "Spin–orbit coupling takes the ground state's largest spin moment from 0.17 to 0.11 μB."]}, "run_times": {"this_property": ["r²SCAN single point with electric field gradients (6 atoms, 2,268 k-points, spin-polarised): 5.5 min on 4 vCPUs (Intel Xeon).", "r²SCAN single point with electric field gradients on a coarser k-mesh as a check (6 atoms, 1,210 k-points, spin-polarised): 71 s on 4 vCPUs (Intel Xeon).", "r²SCAN single point (6 atoms, 512 k-points, spin-polarised): 57 s on 4 vCPUs (AMD EPYC).", "Together these used 31 vCPU-minutes."]}}